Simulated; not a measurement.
{"property": "how strain changes a hop's barrier", "host": "zinc-blende CdTe", "formula": "CdTe", "defect": "an interstitial Au", "symbol": "Au_i", "method": "Plane-wave PAW DFT, in a supercell of 256 sites with one k-point away from Γ, Gaussian smearing of 0.01 eV and no symmetry, at 0 K and without vibrations, dispersion or spin–orbit coupling. The starts are the lowest form and the highest saddle of the lowest path for long-range travel that a search with elastic bands had found in r²SCAN, without strain and with an older build. r²SCAN relaxed the atoms to 0.005 eV/Å without strain, and to 0.01 at each strain of the series. The saddle, to twice those forces, came from a minimum-mode search that tested its curvature and order once but not its ends, and was mostly followed by relaxations across that mode and our own Newton steps along it. HSE06 and PBEsol each moved the atoms again, without strain. Each method has its own lattice and elastic constants, and its cutoff's middle is 450 eV in r²SCAN, 390 eV in HSE06 and 390 eV in PBEsol. Each relaxed cell was searched for lower electronic states. A strained one starts from the unstrained structure and magnetic order, so another form may come lower under strain. Dipoles come from the stress less the perfect supercell's, averaged over the defect's own symmetry. Charged formation energies have Kumagai and Oba's correction, with r²SCAN's static permittivity and its slope in the strain. Their dipoles take the band edge's own slope, in place of the program's estimated offset. A barrier is a plain difference of energies.", "known_error": "This kind missed its check against measurements. The main methods missed five measured migration volumes, all small, by 93% of their mean size on average. Only one was in a host with a gap, germanium, where r²SCAN has the right sign but over twice the size. No saddle's anisotropy was checked. A migration volume can depend on the supercell's size, mostly in oxides and Ge. In r²SCAN a larger supercell changed 13 of 77 migration volumes by over 10% and 0.5 Å³, with a median of 19% among those. Ten of them were among the 32 in oxides, and two among the five in Ge.", "definitions": "Strain and stress are positive in tension. The conventional cell's a lies along x and its b in the plane of x and y, and tensors are listed as xx, yy, zz, yz, xz and xy. The elastic dipole is minus the formation energy's slope in the strain, with the atoms' chemical potentials fixed. The relaxation volume is that energy's slope in the pressure, where 1 Å³ is 6.24 meV/GPa. It's the crystal's change of volume at a fixed number of sites. An atom's listed neighbours are only its nearest, and may leave out bonds that are over about a tenth longer. A charged defect's values depend on where its electrons go, and have the Fermi level tied to the valence band's top unless they name the conduction band. Where a strain splits either edge, dipoles and slopes take its mean. The barrier is the saddle's energy over the lowest form's, which needn't lie beside it, and leaves out the defect's formation. The migration dipole is the saddle's less the mean over the lowest form's orientations, and a positive migration volume means that pressure raises the barrier. Under biaxial strain the crystal is a film on the named plane with a free face, and under uniaxial stress a bar along the named direction with free sides, both by linear elasticity. Slopes are for the printed orientation under each equivalent plane or direction. The series takes at each sign the one that lowers the energy most, as if the defect could turn, and does so for the form and the saddle separately, so it gives the easiest copy of this hop, which needn't be enough for long-range travel. The barrier's slopes hold only while a strain splits the lowest form's orientations by less than kT.", "notes": ["Another form lay within 0.15 eV of the lowest, and could fall below it under strain.", "This charge needn't be the stable one at a given Fermi level.", "The test that the saddle is of first order didn't settle.", "At a biaxial strain of +2% in r²SCAN, the saddle may have changed its form, as an atom moved 0.54 Å and its energy is 39 meV lower than the stresses account for."], "host_crystal": {"space_group": "F-43m", "a_b_c_Å": {"r²SCAN": [6.557, 6.557, 6.557], "HSE06": [6.564, 6.564, 6.564], "PBEsol": [6.489, 6.489, 6.489]}, "volume_per_atom_Å3": {"r²SCAN": 35.25, "HSE06": 35.35, "PBEsol": 34.16}, "bulk_modulus_GPa": {"r²SCAN": 40, "HSE06": 40, "PBEsol": 41}, "elastic_constants_in_r²SCAN_GPa": {"C11": 52, "C12": 35, "C44": 20}, "band_gap_eV": {"r²SCAN": 1.17, "HSE06": 1.5, "PBEsol": 0.65}, "gap_under_pressure_meV_per_GPa": {"r²SCAN": 79.7, "HSE06": 86.0, "PBEsol": 70.5}}, "lowest_form": {"charge": 1, "net_spin_μB": 0, "structure_in_r²SCAN": {"point_group_within_0.04_Å": "3m", "in_words": "One Au lies between the sites, with 3 Te at 2.79 Å and 3 Cd at 2.89 to 2.90 Å.", "nearest_atoms_Å": ["Au 0.00 0.00 0.00", "Te 2.43 -0.97 -0.97", "Te -0.96 2.43 -0.97", "Te -0.96 -0.97 2.43", "Cd 0.73 -2.71 0.72", "Cd -2.70 0.72 0.72", "Cd 0.72 0.72 -2.71"]}, "Bader_charges_and_volumes_in_r²SCAN": "Au -0.25 e and 26.9 Å³; the perfect host's Cd +0.62 e and 24.9 Å³; the perfect host's Te -0.62 e and 45.6 Å³", "elastic_dipole_eV": {"r²SCAN": [5.0, 5.0, 5.0, 0.4, 0.4, 0.4], "HSE06": [5.1, 5.1, 5.1, 0.4, 0.4, 0.4], "PBEsol": [5.0, 5.0, 5.0, 0.4, 0.4, 0.4]}, "relaxation_volume_Å3": {"r²SCAN": 19.9, "HSE06": 20.7, "PBEsol": 19.4}, "relaxation_volume_with_the_Fermi_level_at_the_conduction_band_Å3": {"r²SCAN": 32.6, "HSE06": 34.5, "PBEsol": 30.7}}, "saddle": {"charge": 1, "net_spin_μB": 0, "structure_in_r²SCAN": {"point_group_within_0.04_Å": "m", "in_words": "One Au lies between the sites, with 1 Te at 2.77 Å, 2 Cd at 2.78 to 2.86 Å, 2 Cd at 3.16 Å and 2 Te at 3.23 Å. The host's other largest moves are Cd by 0.34 Å.", "nearest_atoms_Å": ["Au 0.00 0.00 0.00", "Te 0.08 2.77 -0.08", "Cd -1.77 1.22 1.77", "Cd 1.86 1.13 -1.86", "Cd -1.50 -2.18 -1.72", "Cd 1.72 -2.18 1.50", "Te 0.06 -0.53 3.18", "Te -3.18 -0.53 -0.06"]}, "Bader_charges_and_volumes_in_r²SCAN": "Au -0.14 e and 25.6 Å³", "elastic_dipole_eV": {"r²SCAN": [3.9, 3.7, 3.9, 0.2, -0.7, -0.2], "HSE06": [3.6, 3.7, 3.6, 0.4, -0.7, -0.4], "PBEsol": [3.4, 3.4, 3.4, 0.5, -0.7, -0.5]}, "relaxation_volume_Å3": {"r²SCAN": 15.2, "HSE06": 14.9, "PBEsol": 13.1}, "relaxation_volume_with_the_Fermi_level_at_the_conduction_band_Å3": {"r²SCAN": 28.0, "HSE06": 28.7, "PBEsol": 24.4}}, "hop": {"largest_moves_between_its_ends": "Au by (1.9, 0.0, 1.9) Å", "barrier_eV": {"r²SCAN": 0.5, "HSE06": 0.51, "PBEsol": 0.41}, "migration_dipole_eV": {"r²SCAN": [-1.1, -1.3, -1.1, 0.2, -0.7, -0.2], "HSE06": [-1.5, -1.4, -1.5, 0.4, -0.7, -0.4], "PBEsol": [-1.6, -1.6, -1.6, 0.5, -0.7, -0.5]}, "migration_volume_Å3": {"r²SCAN": -4.6, "HSE06": -5.8, "PBEsol": -6.4}, "slopes_of_the_barrier": {"meV_per_%_of_biaxial_strain": {"(0 0 1), (1 0 0)": {"r²SCAN": 9, "HSE06": 9, "PBEsol": 11}, "(0 1 0)": {"r²SCAN": 4, "HSE06": 12, "PBEsol": 11}}, "meV_per_%_of_strain_under_uniaxial_stress": {"[1 1 0], [0 1 -1]": {"r²SCAN": 7, "HSE06": 9, "PBEsol": 10}, "[1 -1 0], [0 1 1]": {"r²SCAN": 2, "HSE06": 1, "PBEsol": 0}, "[1 0 -1]": {"r²SCAN": -5, "HSE06": -1, "PBEsol": -2}, "[1 0 1]": {"r²SCAN": 9, "HSE06": 13, "PBEsol": 12}}}, "classical_rates_with_an_assumed_prefactor_of_1e13_per_s": {"at_400_°C": {"log10_of_hops_per_s": {"r²SCAN": 9.3, "HSE06": 9.2, "PBEsol": 9.9}, "factor_at_1_GPa_of_pressure": {"r²SCAN": 1.6, "HSE06": 1.9, "PBEsol": 2.0}, "range_of_the_methods_in_decades": 0.7}}}, "agreement_of_the_methods": "Each of the defect's volumes and slopes has 3 methods. Of the 9 that aren't close to zero, they agree on every sign, and their range is a median 15% of the largest size.", "series_in_r²SCAN": {"hydrostatic_pressure": {"volume_change_%": [-1.5, 0.0, 1.5], "pressure_GPa": [0.63, 0.0, -0.58], "lowest_form": {"mean_distance_from_Au_to_its_3_nearest_Te_Å": [2.782, 2.788, 2.793]}, "saddle": {"mean_distance_from_Au_to_its_1_nearest_Te_Å": [2.79, 2.771, 2.75]}, "barrier_eV": [0.479, 0.498, 0.514]}, "biaxial_strain_on_(0 0 1)_unless_another_is_named": {"strain_%": [-2.0, -1.0, 0.0, 1.0, 2.0], "stress_GPa": [-0.84, -0.41, 0.0, 0.38, 0.74], "volume_change_per_unit_strain": 0.65, "lowest_form": {"mean_distance_from_Au_to_its_3_nearest_Te_Å": [2.784, 2.786, 2.788, 2.79, 2.792]}, "saddle": {"plane": ["(0 0 1)", "(0 0 1)", null, "(0 1 0)", "(0 1 0)"], "mean_distance_from_Au_to_its_1_nearest_Te_Å": [2.871, 2.779, 2.771, 2.753, 2.808]}, "barrier_eV": [0.437, 0.477, 0.498, 0.493, 0.41]}, "uniaxial_stress_along_[1 1 0]_unless_another_is_named": {"strain_%": [-1.0, 0.0, 1.0], "stress_GPa": [-0.4, 0.0, 0.39], "volume_change_per_unit_strain": 0.33, "lowest_form": {"direction": ["[1 -1 0]", null, "[1 1 0]"], "mean_distance_from_Au_to_its_3_nearest_Te_Å": [2.785, 2.788, 2.787]}, "saddle": {"direction": ["[1 0 1]", null, "[1 0 -1]"], "mean_distance_from_Au_to_its_1_nearest_Te_Å": [2.777, 2.771, 2.755]}, "barrier_eV": [0.492, 0.498, 0.497]}}, "run_times": ["r²SCAN relaxation and search for lower states of the perfect supercell, in the DFT code (256 atoms): 874 s on 32 vCPUs (Intel Xeon).", "r²SCAN relaxation and search for lower states, in the DFT code (257 atoms): 1,125 s on 32 vCPUs (AMD EPYC 9755).", "r²SCAN relaxations and searches for lower states under strain of the perfect supercell, in the DFT code, 7 runs (256 atoms): 649 to 2,309 s each on 32 vCPUs (AMD EPYC, AMD EPYC 9755).", "r²SCAN relaxations and searches for lower states under strain, in the DFT code (257 atoms): 8,794 s on 32 vCPUs (Intel Xeon 6975P-C).", "r²SCAN saddle search and search for lower states, in the DFT code (257 atoms): 3,872 s on 32 vCPUs (AMD EPYC 9755).", "r²SCAN saddle searches and searches for lower states under strain, in the DFT code (257 atoms): 15,351 s on 32 vCPUs (Intel Xeon 6975P-C).", "HSE06 relaxation and search for lower states of the perfect supercell, in the DFT code (256 atoms): 171 s on one H100.", "HSE06 relaxation and search for lower states, in the DFT code (257 atoms): 178 s on one H100.", "HSE06 saddle search and search for lower states, in the DFT code (257 atoms): 199 s on one H100.", "PBEsol relaxation and search for lower states of the perfect supercell, in the DFT code (256 atoms): 576 s on 32 vCPUs (AMD EPYC 9755).", "PBEsol relaxation and search for lower states, in the DFT code (257 atoms): 692 s on 32 vCPUs (AMD EPYC 9755).", "PBEsol saddle search and search for lower states, in the DFT code (257 atoms): 1,104 s on 32 vCPUs (AMD EPYC 9755)."]}